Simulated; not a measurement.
{"formula": "Ce2Ir5B2", "space_group": "R-3m", "property": "orbital make-up of the electronic states", "method": {"name": "r²SCAN, with Löwdin's projections of the states", "program": "our DFT code", "known_error": "In our tests on 61 crystals, our DFT code and VASP agreed within 0.05 eV on a centre and 1 point on a share nine times in ten, but another choice of orbitals often changes a share by 10 to 60% of itself, and typically moves a centre by 0.1 eV, or by 0.3 for an early metal's d and 0.7 for a metal's p."}, "notes": ["Our DFT code projects the states on free atoms' orbitals, made orthogonal by Löwdin's method, and our own script averages over energy, so counts and shares are approximate.", "A shell's centre is the mean energy of the middle 80% of its filled states, over all its element's atoms, and its marks are the means around their 10% and 90% points. Its count includes its share of the bonds, so a formally empty shell has one too.", "Energies are from the Fermi level, and states are counted down to −12 eV, or −17 for Ce 5d and B 2p. A shell may have gaps between its marks, so its centre is a mean and needn't be a level. Weight in a distant band can pull a mark far out, and the centre too.", "Densities of states are of both spins, and are converged to about 5%, except beside narrow peaks and in dips. Those at the Fermi level are averaged over about 0.1 eV, so beside a steep edge they take in its tail.", "The rest of the states lies in shells that aren't named, such as most elements' outer s, or in no orbital, as between the atoms. Most metals' empty p shells aren't projected on, so their neighbours' counts and shares take in part of that weight.", "The d shell of Ce is wide enough to take in part of the neighbours' states, so its weight in the filled states and at the Fermi level can be too high.", "These states are calculated without spin–orbit coupling, which would split Ce 4f and Ir 5d.", "The remaining notes are on the crystal's structure and ground state.", "r²SCAN leaves the 4f electron of trivalent Ce at the Fermi level, which can make an insulator a metal. A partly filled 4f shell has several states in r²SCAN, and a calculation can end in one that is up to 0.1 eV per atom above the lowest.", "r²SCAN can give a metal moments that are too large, or that the real one lacks, and can choose the wrong order."], "caution": "The crystal's structure or ground state is in some doubt; see the notes after the results.", "values": {"filled_shells": {"Ce 5d": {"electrons_per_atom": 2.4, "centre_eV": -2.97, "lower_mark_eV": -6.3, "upper_mark_eV": -0.6}, "Ce 4f": {"electrons_per_atom": 1.1, "centre_eV": -0.87, "lower_mark_eV": -3.1, "upper_mark_eV": -0.1}, "Ir 5d": {"electrons_per_atom": 7.8, "centre_eV": -3.32, "lower_mark_eV": -6.2, "upper_mark_eV": -1.0}, "B 2p": {"electrons_per_atom": 2.5, "centre_eV": -5.02, "lower_mark_eV": -7.6, "upper_mark_eV": -1.4}}, "states_at_the_fermi_level_per_eV_per_atom": 0.57, "mean_states_per_eV_per_atom_in_ranges_from_the_fermi_level": {"−1.5 to 0 eV": 0.81, "−0.3 to 0 eV": 0.7, "0 to 0.3 eV": 0.74, "0 to 1.5 eV": 2.15}, "shares_at_the_fermi_level_percent": {"Ce 4f": 45, "Ir 5d": 25, "Ce 5d": 13, "B 2p": 6, "the rest": 11}, "states_at_the_fermi_level_per_eV_per_atom_of_its_element": {"Ce 5d": 0.34, "Ce 4f": 1.15, "Ir 5d": 0.26, "B 2p": 0.15}}, "structure": {"cell": {"a": 5.492, "c": 31.444}, "sites": [["Ce", "6c", 0, 0, 0.3476], ["Ce", "6c", 0, 0, 0.4499], ["Ir", "3a", 0, 0, 0], ["Ir", "9d", 0.5, 0, 0.5], ["Ir", "18h", 0.164, 0.836, 0.929], ["B", "6c", 0, 0, 0.1177], ["B", "6c", 0, 0, 0.2167]], "relaxed_in": "r²SCAN", "starting_structure": "a measured one from the Crystallography Open Database"}, "ground_state": {"method": "r²SCAN", "program": "our DFT code", "energy_above_hull_meV_per_atom": 0, "magnetic_order": "ferromagnetic", "kind_of_order_is_decided_in_this_method": false}, "notes_on_the_results": {"notes": ["Within 1.5 eV of the Fermi level the density of states, per eV and atom and averaged over about 0.1 eV, is highest (3.57) at +0.80 eV. It stays above half of that from +0.48 to +1.43 eV. Within 1.5 eV of the Fermi level it is lowest (0.48) at −0.35 eV.", "The remaining notes are on the crystal's structure and ground state.", "The magnetic order is undecided, since the lowest states are too close to rank with confidence."]}, "run_times": {"this_property": ["Our DFT code, r²SCAN single point with density of states (18 atoms, 8×8×8 k-mesh, 14×14×14 k-mesh for the density of states, spin-polarised): 3.5 min on 16 vCPUs (AMD EPYC)."]}}